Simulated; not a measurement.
{"material": "amorphous Si₃₂Al₃₁B₃₁Zr₆ oxide", "family": "silicate glasses and oxynitrides", "design": {"base": "Si", "second": "Al", "second_percent": 31, "third": "B", "third_percent": 31, "fourth": "Zr", "fourth_percent": 6, "nitrogen": 0}, "nominal_atomic_percent": {"Al": 11.52, "B": 11.52, "O": 62.83, "Si": 11.9, "Zr": 2.23}, "method": "One cell of this glass, which learned potentials quenched from the melt and DFT then relaxed. One cell's values scatter about the glass's. Springs kept the hot anions from pairing. So fast a quench leaves more disorder than a real glass has, and the composition may really crystallise or unmix. VASP then calculated the cells in r²SCAN+rVV10 at one k-point, without spin. A cell counts as relaxed if no force is over 0.15 eV/Å. A learned potential proposes how the ions follow a strain or a field, and directions in which it slides are pinned. That can leave one cell's modulus a fifth too high. The moduli are Voigt's averages, an upper bound. Neighbours are counted within 1.32 times the cation's usual distance to its three nearest anions, and their means are over the cations. The mean bond length averages each kind of bond's median. The formation energy is from the elements' crystals and molecules, whose runs had their own cutoff and k-meshes, with no correction. The electrons' responses are plain r²SCAN's. The spectrum is of independent electrons on a finer mesh, with the empty bands raised by HSE06's shift. Tauc's line is fitted where α is 30,000 to 100,000 per cm, and no gap is given where it ends well below the cells' lowest transitions. The index is at 633 nm, from ε∞ in a finite field, with that spectrum's dispersion.", "check_against_measurements": {"summary": "Against measurements on dense films and bulk glasses of oxides and oxynitrides, this method's mean error, and its root-mean-square error in a change, were: density 1% low and 5% (45 cases); Young's modulus 18% low and 21% (29 cases); index 1% high and 3% (34 cases); dielectric constant κ 3% low and 37% (76 cases); Tauc gap 13% low and 23% (31 cases, and 1 with no value). Over amorphous materials of all sorts, they were 1% high and 2% for 50 bond lengths, and 1% high and 13% for 53 coordination numbers. No formation energy or thermal conductivity was compared.", "properties": {"density": {"bar": "met", "least_change_taken_as_resolved": "12%"}, "Young's modulus": {"bar": "missed, with an error in a change of 21% (23% among films), against a bar of 11% and 64% for predicting no change", "least_change_taken_as_resolved": "26%"}, "refractive index": {"bar": "missed, with an error in a change of 4.1% among films, against a bar of 3.5% and 19% for predicting no change", "least_change_taken_as_resolved": "7%"}, "dielectric constant κ": {"bar": "missed, with an error in a change of 37% (45% among films), against a bar of 15% and 90% for predicting no change", "least_change_taken_as_resolved": "57%"}, "Tauc gap": {"bar": "missed, with an error in a change of 23%, against a bar of 9% and 39% for predicting no change", "least_change_taken_as_resolved": "26%"}, "mean bond length": {"bar": "missed, with an error in a change of 2.7% among films, against a bar of 2% and 22% for predicting no change", "least_change_taken_as_resolved": "4%"}, "mean coordination number": {"bar": "missed, with an error in a change of 13% (15% among films), against a bar of 10% and 69% for predicting no change", "least_change_taken_as_resolved": "17%"}}}, "atoms_in_the_cell": {"Al": 12, "B": 12, "O": 64, "Si": 12, "Zr": 2}, "density_g_per_cm3": 2.68, "youngs_modulus_gpa": 85.841, "mean_coordination": 4.0, "mean_bond_length_angstrom": 1.659, "formation_energy_ev_per_atom": -2.929, "static_dielectric_constant": 5.969, "refractive_index": 1.588, "bulk_modulus_gpa": 67.13, "shear_modulus_gpa": 33.353, "electronic_dielectric_constant": 2.488, "hse06_gap_between_levels_at_gamma_ev": 6.276, "failures": [], "structure_from_the_learned_potential": {"cubic_cell_side_angstrom": 10.747, "positions_angstrom": {"Al": [[3.41, 7.365, 3.892], [2.809, 10.388, 7.933], [3.554, 5.367, 7.579], [3.798, 9.875, 5.02], [6.662, 2.943, 4.27], [8.706, 9.805, 10.148], [0.227, 3.207, 3.727], [5.75, 5.367, 10.332], [6.672, 0.453, 5.528], [2.561, 2.895, 7.723], [1.271, 1.595, 9.704], [0.932, 8.879, 9.299]], "B": [[7.571, 3.582, 9.227], [7.515, 0.353, 7.852], [2.664, 2.062, 2.512], [1.929, 9.852, 0.89], [10.542, 10.145, 5.608], [4.628, 1.386, 3.611], [5.141, 9.872, 7.816], [1.765, 0.667, 5.972], [1.808, 6.206, 9.841], [1.676, 5.446, 3.857], [2.058, 6.653, 1.657], [0.931, 5.009, 6.303]], "O": [[0.076, 8.854, 5.863], [2.0, 6.102, 0.453], [10.523, 4.363, 6.741], [4.122, 9.846, 6.77], [2.899, 2.44, 9.512], [6.71, 6.924, 4.059], [1.734, 2.489, 3.375], [4.925, 1.422, 0.154], [1.153, 10.601, 1.759], [5.014, 0.46, 4.599], [3.208, 10.275, 0.624], [2.607, 1.251, 6.944], [9.908, 8.889, 9.219], [5.43, 8.618, 8.347], [7.349, 4.629, 10.055], [2.521, 8.297, 5.11], [9.338, 10.452, 0.84], [8.795, 3.208, 8.758], [7.635, 1.395, 4.161], [5.698, 9.554, 0.178], [6.827, 7.195, 6.871], [4.329, 3.682, 7.444], [0.809, 2.475, 8.254], [2.82, 2.653, 1.283], [0.835, 4.704, 4.627], [3.528, 1.05, 2.9], [1.06, 5.996, 2.624], [9.919, 2.409, 4.957], [5.245, 5.971, 8.725], [10.132, 3.982, 2.448], [7.86, 0.105, 9.101], [6.18, 2.415, 5.945], [5.873, 6.797, 0.601], [5.267, 2.54, 3.373], [6.481, 2.855, 8.671], [7.429, 4.392, 3.85], [9.625, 10.452, 4.669], [7.911, 8.246, 10.632], [4.717, 8.567, 4.05], [8.689, 6.002, 5.496], [1.89, 8.75, 7.693], [1.044, 6.452, 6.393], [1.511, 10.68, 9.131], [1.402, 8.807, 0.234], [6.891, 4.633, 6.849], [2.165, 4.383, 6.767], [9.966, 1.393, 2.701], [0.178, 1.73, 0.243], [2.93, 5.718, 4.15], [9.079, 6.354, 2.98], [2.267, 0.021, 4.952], [8.798, 6.095, 8.136], [4.305, 10.585, 8.935], [0.415, 0.485, 6.318], [0.737, 6.972, 9.36], [6.986, 9.552, 4.89], [9.969, 5.911, 0.6], [6.765, 8.741, 2.295], [2.897, 7.502, 2.221], [4.174, 6.743, 6.679], [4.656, 4.11, 0.039], [2.626, 5.573, 9.025], [8.239, 0.946, 6.843], [6.247, 10.706, 7.315]], "Si": [[6.489, 8.255, 0.77], [7.955, 5.887, 4.056], [1.411, 7.999, 6.275], [10.149, 5.513, 2.118], [5.937, 3.373, 7.244], [6.398, 8.505, 3.856], [7.85, 5.958, 6.857], [10.519, 0.64, 1.347], [5.412, 7.183, 7.64], [4.562, 10.623, 10.597], [9.237, 1.166, 4.118], [3.925, 2.72, 0.094]], "Zr": [[9.861, 2.608, 7.228], [9.423, 6.912, 9.759]]}}, "structure_relaxed_by_dft": {"cubic_cell_side_angstrom": 10.736, "positions_angstrom": {"Al": [[3.411, 7.368, 3.882], [2.802, 10.383, 7.929], [3.544, 5.355, 7.558], [3.789, 9.861, 5.019], [6.643, 2.946, 4.255], [8.7, 9.796, 10.139], [0.222, 3.197, 3.722], [5.744, 5.367, 10.333], [6.665, 0.463, 5.529], [2.564, 2.895, 7.714], [1.269, 1.603, 9.692], [0.934, 8.873, 9.29]], "B": [[7.567, 3.569, 9.231], [7.508, 0.353, 7.843], [2.655, 2.048, 2.515], [1.931, 9.833, 0.901], [10.523, 10.133, 5.603], [4.609, 1.379, 3.619], [5.131, 9.861, 7.812], [1.753, 0.67, 5.964], [1.809, 6.19, 9.821], [1.682, 5.44, 3.844], [2.053, 6.659, 1.649], [0.932, 4.996, 6.274]], "O": [[0.073, 8.843, 5.857], [2.017, 6.11, 0.444], [10.507, 4.354, 6.722], [4.109, 9.829, 6.769], [2.903, 2.434, 9.502], [6.7, 6.92, 4.058], [1.731, 2.483, 3.385], [4.92, 1.424, 0.167], [1.154, 10.592, 1.766], [5.003, 0.46, 4.61], [3.218, 10.244, 0.643], [2.606, 1.251, 6.935], [9.901, 8.888, 9.207], [5.424, 8.606, 8.347], [7.34, 4.623, 10.052], [2.527, 8.289, 5.107], [9.331, 10.435, 0.846], [8.79, 3.181, 8.762], [7.614, 1.399, 4.149], [5.713, 9.559, 0.177], [6.826, 7.185, 6.867], [4.326, 3.677, 7.43], [0.812, 2.478, 8.24], [2.81, 2.646, 1.286], [0.838, 4.7, 4.621], [3.518, 1.026, 2.897], [1.056, 5.996, 2.613], [9.899, 2.41, 4.953], [5.244, 5.963, 8.727], [10.123, 3.982, 2.446], [7.87, 0.115, 9.091], [6.175, 2.408, 5.935], [5.861, 6.798, 0.609], [5.232, 2.546, 3.382], [6.47, 2.845, 8.665], [7.414, 4.392, 3.833], [9.613, 10.446, 4.657], [7.911, 8.238, 10.623], [4.717, 8.566, 4.046], [8.688, 5.995, 5.482], [1.884, 8.749, 7.683], [1.045, 6.444, 6.38], [1.513, 10.673, 9.134], [1.401, 8.795, 0.234], [6.899, 4.619, 6.84], [2.168, 4.369, 6.739], [9.956, 1.401, 2.699], [0.185, 1.733, 0.248], [2.94, 5.714, 4.128], [9.068, 6.359, 2.968], [2.255, 0.017, 4.948], [8.803, 6.068, 8.126], [4.294, 10.573, 8.936], [0.404, 0.482, 6.322], [0.744, 6.967, 9.338], [6.984, 9.551, 4.892], [9.975, 5.914, 0.593], [6.77, 8.741, 2.295], [2.879, 7.52, 2.221], [4.175, 6.731, 6.667], [4.654, 4.111, 0.054], [2.613, 5.534, 9.002], [8.221, 0.942, 6.82], [6.234, 10.7, 7.314]], "Si": [[6.492, 8.253, 0.77], [7.946, 5.885, 4.046], [1.408, 7.987, 6.266], [10.142, 5.513, 2.113], [5.934, 3.366, 7.236], [6.395, 8.505, 3.856], [7.852, 5.948, 6.847], [10.51, 0.641, 1.35], [5.409, 7.17, 7.638], [4.559, 10.613, 10.596], [9.216, 1.169, 4.108], [3.918, 2.722, 0.097]], "Zr": [[9.848, 2.607, 7.218], [9.42, 6.905, 9.743]]}}, "run_times": ["melt and quench on the learned potential PET-MAD-S 1.6 (with VASP's single points, to correct its pressure), 6 runs (97 to 102 atoms): 6,254 to 8,025 s each on 4 vCPUs (AMD EPYC).", "r²SCAN+rVV10 relaxation in VASP, 6 runs (97 to 102 atoms): 274 to 536 s each on 16 vCPUs (AMD EPYC, Intel Xeon).", "r²SCAN response to a field in VASP, 4 runs (97 to 102 atoms): 743 to 1,811 s each on 16 vCPUs (AMD EPYC, Intel Xeon).", "r²SCAN+rVV10 force constants in VASP, 4 runs (97 to 102 atoms): 414 to 697 s each on 16 vCPUs (AMD EPYC).", "r²SCAN+rVV10 elastic constants in VASP, 6 runs (97 to 102 atoms): 563 to 1,054 s each on 16 vCPUs (AMD EPYC, Intel Xeon).", "HSE06 levels in VASP, 4 runs (97 to 102 atoms): 105 to 216 s each on 16 vCPUs (AMD EPYC, Intel Xeon).", "r²SCAN optical spectrum in VASP, 4 runs (97 to 102 atoms): 420 to 708 s each on 16 vCPUs (AMD EPYC, Intel Xeon)."]}